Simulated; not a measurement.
{"formula": "SrMgZn2Ga", "space_group": "Imm2", "property": "relaxed structure and formation energy", "method": {"name": "r²SCAN", "program": "dft", "known_error": "On alloys and other crystals with few anions or none in our tests, it missed measured formation enthalpies by 0.05 eV per atom and volumes by 1.5% on average. Its competing phases and elements may have used any of our builds. Put on one zero, their energies agreed within 0.13 meV per atom in nine of ten, but about one magnetic run in fifty ended in another state."}, "notes": ["A learned potential took the relaxation's first steps, and DFT finished it. No distortion of lower symmetry was looked for, except any that an order of spins or orbitals brings, so the crystal may be unstable against one.", "The hull is built from a list of measured and predicted phases of these elements, in the same method. Most of those were relaxed by a learned potential and then loosely by DFT, which in a few left the potential's cell as it was.", "The states at the Fermi level are averaged over about 0.1 eV.", "A label such as Zn1 counts that element's sites, in the structure's order.", "Our list of phases has no other structure of this formula, so none was compared."], "values": {"formation_energy_eV_per_atom": -0.291, "energy_above_hull_meV_per_atom": 35, "cohesive_energy_eV_per_atom": 2.15, "band_gap_eV": 0.0, "states_at_fermi_level_per_eV_per_atom": 0.51, "unenhanced_sommerfeld_coefficient_mJ_per_K2_per_mol_of_atoms": 1.2, "density_g_per_cm3": 4.74, "volume_Å3_per_atom": 21.89, "magnetic_order": "none", "dimensions_of_bonding": 3, "is_polar": true, "nearest_neighbours_Å": {"Zn–Ga": 2.54, "Mg–Ga": 2.69, "Sr–Zn": 3.37}, "neighbours": {"Sr": "8 Zn (4 at 3.37, 2 at 3.56 and 2 at 3.59 Å), 4 Ga at 3.37 Å and 4 Mg (2 at 3.55 and 2 at 3.59 Å)", "Mg": "2 Ga at 2.69 Å, 6 Zn (2 at 2.69 and 4 at 3.12 Å) and 4 Sr (2 at 3.55 and 2 at 3.59 Å) [distorted cuboctahedron]", "Zn1": "1 Ga at 2.54 Å, 2 Mg at 2.69 Å, 2 Zn at 2.72 Å and 4 Sr at 3.37 Å", "Zn2": "2 Ga at 2.66 Å, 2 Zn at 2.72 Å, 4 Mg at 3.12 Å and 4 Sr (2 at 3.56 and 2 at 3.59 Å) [distorted cuboctahedron]", "Ga": "3 Zn (1 at 2.54 and 2 at 2.66 Å), 2 Mg at 2.69 Å and 4 Sr at 3.37 Å"}, "lowest_mixture_of_other_formulas": [{"formula": "SrMgZn5", "space_group": "Pnma", "share_of_atoms": 0.56, "formation_energy_eV_per_atom": -0.232, "structure_is_by_analogy": true}, {"formula": "SrMg2Ga2", "space_group": "I4/mmm", "share_of_atoms": 0.2, "formation_energy_eV_per_atom": -0.39, "structure_is_from": "OQMD"}, {"formula": "SrGa2", "space_group": "P6/mmm", "share_of_atoms": 0.12, "formation_energy_eV_per_atom": -0.602, "structure_is_from": "the Materials Project"}, {"formula": "SrMgGa", "space_group": "P4/nmm", "share_of_atoms": 0.12, "formation_energy_eV_per_atom": -0.382, "structure_is_from": "Alexandria"}], "energy_above_that_mixture_meV_per_atom": 35}, "structure": {"cell": {"a": 4.385, "b": 4.441, "c": 11.239}, "sites": [["Sr", "2a", 0, 0, 0], ["Mg", "2b", 0, 0.5, 0.2515], ["Zn", "2a", 0, 0, 0.6125], ["Zn", "2b", 0, 0.5, 0.7524], ["Ga", "2a", 0, 0, 0.3867]], "relaxed_in": "r²SCAN", "before_relaxation": {"source": "a calculated one from the Alexandria database", "space_group": "Imm2", "cell": {"a": 4.304, "b": 4.484, "c": 11.626}, "sites": [["Sr", "2a", 0, 0, 0], ["Mg", "2b", 0, 0.5, 0.2513], ["Zn", "2a", 0, 0, 0.6091], ["Zn", "2b", 0, 0.5, 0.7485], ["Ga", "2a", 0, 0, 0.387]]}}, "notes_on_the_results": {"notes": ["The formation energy is relative to fcc Sr (ferromagnetic in r²SCAN, unlike the real metal; the moments lower that metal by about 8 meV per Sr atom), hcp Mg, hcp Zn and α-Ga.", "No lower state came from starting with parallel spins."]}, "run_times": {"relaxation_and_ground_state": ["The learned potential PET-MAD, first guess at the structure, which DFT may not use (5 atoms): 18 s on 4 vCPUs (AMD EPYC).", "r²SCAN single point, 5 runs (5 atoms): from 9 s (96 k-points, spin-polarised) to 23 s (864 k-points) on 4 vCPUs (AMD EPYC), summing to 74 s.", "r²SCAN relaxation (5 atoms, 432 k-points, 6 steps): 19 s on 4 vCPUs (AMD EPYC).", "r²SCAN single point with band energies (5 atoms, 392 k-points, bands at 327 k-points): 22 s on 4 vCPUs (AMD EPYC).", "Together these used 8.9 vCPU-minutes."]}}